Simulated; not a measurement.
{"film": "amorphous SnO₂", "guest": "Ba", "method": "Plane-wave PAW DFT in our DFT code, at Γ, in fixed periodic cells with one added atom of the guest. Many starts were proposed by a learned potential, and r²SCAN found every structure here, with a cutoff of 330 eV, coarse grids and a held total spin. Energies are single points at those structures, with a free spin and the program's search for lower electronic states, in r²SCAN, r²SCAN+rVV10 and PBEsol at 570 eV, and in HSE06 and DD-PBE0 at 510 eV. (The cutoffs are smooth, and the program's warnings quote their upper ends, 10% higher.) Another method may prefer another site, spin or path than r²SCAN's. DD-PBE0 is PBE0 with 1/ε∞ of exact exchange, here 0.23. A full shell with a wide gap was tested for a magnetic state only in r²SCAN. There is no spin–orbit coupling, and no thermal or zero-point term. A cell's highest filled and lowest empty Kohn–Sham levels are given where they lie at the guest, shifted for its images, which can put them outside the gap.", "cells": "The film is modelled by 6 periodic cells, with no surface, which were chosen from 8 for a low energy and a wide gap. First the learned potential PET-MAD-S 1.6 quenched them from the melt at a median rate of about 60 K/ps, with springs to keep hot anions from pairing. r²SCAN, in an earlier build of our DFT code, then aged each by keeping whichever of over 100 local disturbances lowered it, and r²SCAN+rVV10 relaxed it to zero stress. This record uses 2 of them.", "check_against_measurements": "We found no measured energy of solution or charge level to check these against. Ten ions' bonds in silica, two silicate glasses and As₂Se₃ were a mean of 3.7% from those in X-ray absorption, and mostly too long, which missed our mark of 3%. The measured ions have compensating charges nearby, which these lack, and six are in a glass of another composition.", "known_errors": "Cells scatter by a median 0.14 eV, and in 10 trials another seed's first search moved the stablest energy by a mean of 0.15 eV (each about 6% of a typical one), and at worst by 0.65 eV. In cells four times as large, 9 energies at charge +1 moved by a mean of 0.02 eV (about 1%), 16 at +2 by 0.10 eV (2%), and 10 at higher charges by 0.25 eV (5%), and at worst by 0.53 eV. About a tenth of charged sites have a potential that is centred away from the guest, and can be further off. VASP's r²SCAN, at the same structures, differed from 21 energies of solution by a mean of 0.04 eV (1.5%). A search twice as hard found a site over 0.1 eV lower for 16 of 81 charges, and ended that much higher for 3. Real films have rarer and deeper sites, and other defects, than a few small cells do, and their density may differ.", "film_alone": {"atoms_in_a_cell": {"O": 70, "Sn": 35}, "density_g_per_cm3": 6.86, "r²SCAN_permittivity_at_Γ_as_a_median_of_three_cells": {"static": 14.66, "optical": 4.26}, "gap_at_Γ_eV": {"r²SCAN": 1.22, "r²SCAN+rVV10": 1.19, "PBEsol": 0.62, "HSE06": 2.26, "DD-PBE0": 2.8}}, "definitions": "An energy of solution is that of moving one atom from its own crystal (bcc Ba, relaxed in each semilocal method on a dense mesh), or from the vacuum, to the lowest site found in a cell. Any electrons go to or from the middle of that method's gap. A real contact sets another Fermi level, and each eV higher adds the charge × 1 eV, so a negative energy needn't mean that the metal dissolves. A charge is the whole cell's, and needn't be the guest's oxidation state. Its images are corrected by Kumagai and Oba's scheme. Charges from 0 to +2 were tried. A learned potential relaxed over 100 starts in a cell, in its voids and its bonds, and at each charge r²SCAN relaxed the lowest few and some others. In cell 1 r²SCAN also started from low sites found there for Sr and Ca. In cell 2 r²SCAN also started from low sites found there for Sr and Ca. The guest replaces no atom, so a slow reaction with the film could end lower. A charge has values only if r²SCAN leaves no loose electron, hole or spin in the film in at least half of the cells, though the film's own bonds may take up or give a pair of electrons. A level under 0 or over the gap lies in a band. Two of the film's atoms count as bonded up to 0.33 Å over their covalent radii's sum, unless both are Si, Ge, B or P and they share two or more N, O or C neighbours. A bond is listed as broken or made only if their distance also changes by over 0.5 Å, and a metal's contacts with metals, Si or Ge aren't listed.", "stablest_charge_at_mid-gap": {"r²SCAN": "+2", "r²SCAN+rVV10": "+2", "PBEsol": "+2", "HSE06": "+2", "DD-PBE0": "+2"}, "its_mean_energy_of_solution_eV": {"from_its_crystal": {"r²SCAN": -7.64, "r²SCAN+rVV10": -8.07, "PBEsol": -7.47}, "from_the_free_atom": {"r²SCAN": -9.65, "r²SCAN+rVV10": -10.26, "PBEsol": -9.59, "HSE06": -9.9, "DD-PBE0": -9.87}}, "references'_moments_μB": {"an_atom_of_its_crystal": {"r²SCAN": 0.0, "r²SCAN+rVV10": 0.1, "PBEsol": 0.0}}, "methods_agree_on": {"the_sign_from_its_crystal": true, "the_sign_from_the_free_atom": true}, "by_charge": {"+2": {"mean_from_its_crystal_eV": {"r²SCAN": -7.64, "r²SCAN+rVV10": -8.07, "PBEsol": -7.47}, "mean_from_the_free_atom_eV": {"r²SCAN": -9.65, "r²SCAN+rVV10": -10.26, "PBEsol": -9.59, "HSE06": -9.9, "DD-PBE0": -9.87}, "r²SCAN_lowest_sites": {"cell 1": {"from_its_crystal_eV": -8.26, "charge_correction_in_that_eV": 0.51, "film's_bonds_changed": {"broken": {"Sn–O": 11}, "made": {"Sn–O": 14}}, "neighbours_Å": "O 2.54, O 2.65, O 2.65, O 2.91, O 2.96, O 3.13, O 3.14, O 3.18, O 3.25, O 3.33", "guest's_Bader_charge_e": 1.66, "cell's_moment_μB": 0, "atoms_within_3.6_Å_of_the_guest_xyz": "O 0.01 2.53 0.13; O -1.79 -0.67 -1.83; O 0.27 -1.97 -1.75; O -1.58 1.32 2.06; O 2.84 -0.58 -0.59; O 0.28 1.22 -2.88; O -1.10 -2.83 0.80; O 1.90 -2.39 0.87; O -2.54 1.79 -0.93; O -3.26 -0.37 0.59; Sn -1.90 2.81 0.56; Sn 2.10 -2.39 -1.32; O -0.04 -1.48 3.20; O 1.03 1.08 3.24"}, "cell 2": {"from_its_crystal_eV": -7.02, "charge_correction_in_that_eV": 0.44, "film's_bonds_changed": {"broken": {"Sn–O": 19}, "made": {"Sn–O": 21}}, "neighbours_Å": "O 2.55, O 2.60, O 2.63, O 2.65, O 2.85, O 3.17, O 3.20, O 3.37, O 3.40, O 3.41", "guest's_Bader_charge_e": 1.66, "cell's_moment_μB": 0, "atoms_within_3.6_Å_of_the_guest_xyz": "O -2.08 -1.00 1.08; O -1.18 2.20 0.71; O 1.92 -1.37 1.17; O 0.10 -0.29 -2.63; O 1.52 2.41 -0.20; O -1.85 -2.29 -1.19; O 0.31 -0.59 3.13; O 1.33 1.71 2.59; O -0.52 2.51 -2.23; O 3.24 -0.05 -1.07; O 0.72 -3.19 -1.09; Sn -1.55 -1.20 2.96; Sn -1.54 -1.37 -2.92"}}}}, "charges_with_no_value": {"0": "In r²SCAN an electron lies in the film, away from the guest, in most or all of the cells.", "+1": "In r²SCAN an electron lies in the film, away from the guest, in most or all of the cells."}, "run_times": ["the guest's starting places, by geometry alone, 2 runs: 6 s each on 4 vCPUs (AMD EPYC 9755).", "relaxations with a learned potential, and not DFT, 12 runs (106 atoms): 6 to 26 s each on one shared H100.", "relaxations at each charge, in r²SCAN at the searches' cutoff, in our DFT code, 2 runs (106 atoms): 28 to 39 s each on one H100.", "relaxations at each charge, in r²SCAN at the searches' cutoff, in our DFT code, 5 runs (106 atoms): 2 to 138 s each on 4 vCPUs (AMD EPYC 9755).", "single points in r²SCAN, then r²SCAN+rVV10, then PBEsol, with the search for lower states, in our DFT code, 4 runs (105 to 106 atoms): 126 to 202 s each on 8 vCPUs (AMD EPYC, AMD EPYC 9755).", "single points in HSE06, then DD-PBE0, with the search for lower states, in our DFT code, 2 runs (105 atoms): 25 to 34 s each on one H200.", "relaxations of the film with the guest taken out, in r²SCAN at the searches' cutoff, in our DFT code, 3 runs (105 atoms): 67 to 272 s each on 4 vCPUs (AMD EPYC 9755).", "single points in r²SCAN, with the search for lower states, in our DFT code, 3 runs (105 atoms): 62 to 91 s each on 8 vCPUs (AMD EPYC 9755).", "single points in HSE06, then DD-PBE0, with the search for lower states, in our DFT code, 2 runs (106 atoms): 27 to 28 s each on one H100.", "the free atom in r²SCAN, in our DFT code (1 atoms): 441 s on 8 vCPUs (AMD EPYC).", "the free atom in r²SCAN+rVV10, in our DFT code (1 atoms): 303 s on 8 vCPUs (AMD EPYC).", "the free atom in PBEsol, in our DFT code (1 atoms): 15 s on 8 vCPUs (AMD EPYC).", "the free atom in HSE06, in our DFT code (1 atoms): 33 s on 8 vCPUs (AMD EPYC).", "the free atom in DD-PBE0, in our DFT code (1 atoms): 52 s on 8 vCPUs (AMD EPYC).", "the guest's own crystal, relaxed in r²SCAN, in our DFT code (1 atoms): 53 s on 8 vCPUs (AMD EPYC).", "the guest's own crystal, relaxed in r²SCAN+rVV10, in our DFT code (1 atoms): 241 s on 8 vCPUs (AMD EPYC).", "the guest's own crystal, relaxed in PBEsol, in our DFT code (1 atoms): 17 s on 8 vCPUs (AMD EPYC)."]}